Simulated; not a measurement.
{"formula": "TiCoZn2", "space_group": "Pmmn", "property": "plasma frequency and Fermi velocity", "method": {"name": "r²SCAN", "program": "The DFT code and BoltzTraP2 26.3.1", "known_error": "In our tests on 28 metals, its plasma frequencies missed the measured ones by 13% in the median and were mostly too high, most of all in the magnets Fe and FeSn, at 1.7 and 2.6 times the measured."}, "notes": ["BoltzTraP2 interpolated the bands from 416 irreducible k-points. The sums over the Fermi surface are at 300 K, without spin–orbit coupling. The plasma frequency is Drude's, unscreened. All electrons are taken to have one mean free path λ, which isn't calculated. Correlations that make electrons heavier are left out.", "These are the figures of the magnetic order that is given, and can change much with that order.", "The remaining notes are on the crystal's structure and ground state.", "r²SCAN puts the magnetic metals Cr, Fe and Co too low in energy beside many of their compounds, so one that has been made can seem unstable, most of all where that element is among its competing phases.", "r²SCAN can give a metal moments that are too large, or that the real one lacks, and can choose the wrong order."], "values": {"plasma_frequency_eV": 2.66, "rms_fermi_velocity_1e5_m_per_s": 2.92, "resistivity_times_mean_free_path_1e-16_ohm_m2": 23.1, "lowest_plasma_frequency_eV": 1.36, "highest_plasma_frequency_eV": 3.32, "resistivity_times_mean_free_path_along_best_axis_1e-16_ohm_m2": 15.7, "resistivity_times_mean_free_path_along_worst_axis_1e-16_ohm_m2": 61.8}, "structure": {"origin_choice": 2, "cell": {"a": 4.247, "b": 5.413, "c": 4.631}, "sites": [["Ti", "2a", 0.25, 0.25, 0.1228], ["Co", "2b", 0.25, 0.75, 0.1618], ["Zn", "4e", 0.25, 0.5057, 0.6481]], "relaxed_in": "r²SCAN", "starting_structure": "a guess, made by putting other elements into a known structure and scaling its cell"}, "ground_state": {"method": "r²SCAN", "program": "dft", "energy_above_hull_meV_per_atom": 56, "magnetic_order": "antiferromagnetic"}, "notes_on_the_results": {"notes": ["The plasma frequency is 3.32 eV along b, 2.88 along a and 1.36 along c, with a root mean square of 2.66. On their own k-mesh, these sums have 0.42 states per eV and atom at the Fermi level.", "The resistivity times λ is 15.7 × 10⁻¹⁶ Ω m² along b, 19.9 along a and 61.8 along c, with a harmonic mean of 23.1."]}, "run_times": {"this_property": ["r²SCAN single point with band energies, 5 runs (16 atoms, 432 k-points, spin-polarised): from 19 s (bands at 75 k-points) to 71 s (bands at 320 k-points) on 16 vCPUs (AMD EPYC), summing to 4.0 min.", "BoltzTraP2, band interpolation and Boltzmann transport, 3 runs (16 atoms, 16 bands): from 4 s (75 irreducible k-points) to 6 s (416 irreducible k-points) on 4 vCPUs (AMD EPYC), summing to 15 s.", "Together these used 64 vCPU-minutes."]}}